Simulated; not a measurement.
{"material": "amorphous Si₀.₉Ta₀.₁O₁.₇₆N₀.₂ on InAs", "family": "amorphous insulators on silicon, germanium and other cubic channels", "design": {"channel": "InAs", "host": "Si", "guest": "Ta", "share": 0.1, "nitrogen": 0.1}, "what": "one cell of amorphous Si₀.₉Ta₀.₁O₁.₇₆N₀.₂", "formula": "Ta4N8O68Si35", "method": "Quenched from the melt with the learned potential PET-MAD, which also gave the vibrations, and relaxed with its cell in r²SCAN (our DFT code). The gap with vibrations is from one snapshot, so its difference from the gap at rest is noisy. A gap is at Γ. It passes over one filled level for every 20 anions, and up to as many empty ones that are spread over fewer than ten atoms. The optical permittivity is from r²SCAN in VASP.", "check_against_measurements": {"summary": "This method failed its check, against internal photoemission from one group on 12 channels and photoemission from seven groups on silicon. Between channels, a change in the insulator's conduction edge over the channel's valence edge was 0.68 eV off (root mean square), where 0.5 was allowed and predicting no change gives 0.70. A change of insulator was 0.69 eV off for electrons, against 0.64, and 0.87 for holes, against 0.92. Without silica, both were about twice as far off as predicting no change. Against internal photoemission, the conduction edges of insulators other than silica lay 0.5 eV too low on silicon, on average, and 0.5 eV too high on germanium. Barriers for holes were 0.7 eV too high on average, and Al₂O₃'s and HfO₂'s on silicon 0.9 to 2.3 eV too high. Nine of the alloy channels weren't compared, SiGe among them. The channel's gap, which the barrier for electrons subtracts, is unchecked, as are the density, the permittivity and the bonds.", "properties": {}}, "caveats": ["By our own rule, a cell is partly crystallised if its cations' strongest Bragg peak is over half a perfect crystal's. Glassy ones have 0.15 to 0.4 of it, and some lie between.", "The hybrid's gaps of these glasses can miss those of real films by about 2 eV either way. Silica's is 9.9 eV against a measured 8.9 (Afanas'ev and Stesmans, 2000)."], "quench_ps": 13.8, "partly_crystallised": false, "density_g_cm3": 2.857, "optical_permittivity_zz": 2.422, "gap_ev": {"r2scan": 4.825, "hse06": 5.929, "dielectric_dependent_pbe0": 8.255, "dielectric_dependent_pbe0_with_vibrations": 8.423}, "cations": {"Si": {"anions_around": 4.0, "median_bond_angstrom": 1.627}, "Ta": {"anions_around": 5.25, "median_bond_angstrom": 1.943}}, "largest_force_left_ev_angstrom": 0.052, "structure_from_learned_potential": {"lattice_angstrom": [[11.891, 0.0, 0.0], [0.0, 11.891, 0.0], [0.0, 0.0, 11.891]], "sites_fractional": [["N", 0.3126, 0.7507, 0.0763], ["O", 0.6127, 0.464, 0.8655], ["O", 0.8334, 0.5921, 0.2819], ["O", 0.0058, 0.3529, 0.1114], ["Si", 0.2986, 0.8868, 0.0336], ["Si", 0.3812, 0.8726, 0.6343], ["Si", 0.737, 0.4968, 0.2987], ["Si", 0.4162, 0.8445, 0.3896], ["O", 0.1582, 0.042, 0.2455], ["O", 0.1152, 0.4842, 0.5161], ["O", 0.0791, 0.135, 0.0115], ["Si", 0.492, 0.0693, 0.3413], ["O", 0.2091, 0.632, 0.6615], ["O", 0.8442, 0.2245, 0.0912], ["Si", 0.7775, 0.2154, 0.8476], ["Si", 0.6361, 0.0814, 0.1316], ["Si", 0.3128, 0.6698, 0.9559], ["O", 0.047, 0.6313, 0.3777], ["O", 0.7607, 0.4228, 0.4096], ["Si", 0.2511, 0.4935, 0.1106], ["O", 0.7451, 0.4107, 0.1908], ["Si", 0.7942, 0.2926, 0.4362], ["O", 0.9573, 0.9615, 0.0502], ["Si", 0.4275, 0.4248, 0.1645], ["O", 0.889, 0.8931, 0.2533], ["O", 0.7021, 0.6499, 0.9221], ["Si", 0.0677, 0.1311, 0.2936], ["O", 0.7891, 0.2323, 0.3128], ["O", 0.3378, 0.9687, 0.1329], ["O", 0.9126, 0.5775, 0.9554], ["O", 0.5522, 0.0505, 0.0298], ["O", 0.8803, 0.7779, 0.8687], ["O", 0.2235, 0.7012, 0.2723], ["Si", 0.017, 0.1832, 0.5357], ["O", 0.0556, 0.9967, 0.8416], ["O", 0.3977, 0.8027, 0.5176], ["N", 0.1372, 0.5026, 0.1985], ["O", 0.4751, 0.0973, 0.8176], ["O", 0.8328, 0.336, 0.9132], ["Si", 0.476, 0.8208, 0.8606], ["Si", 0.589, 0.3157, 0.5747], ["Si", 0.4306, 0.1287, 0.691], ["O", 0.5169, 0.3795, 0.478], ["Ta", 0.9375, 0.4617, 0.8504], ["N", 0.4565, 0.7446, 0.2898], ["O", 0.6094, 0.4294, 0.6478], ["O", 0.0592, 0.7821, 0.7379], ["N", 0.4562, 0.6775, 0.9116], ["Si", 0.3448, 0.6916, 0.2076], ["O", 0.4975, 0.9526, 0.4106], ["Si", 0.1057, 0.6364, 0.2547], ["Si", 0.7585, 0.2749, 0.185], ["O", 0.0496, 0.1087, 0.4264], ["O", 0.5256, 0.4478, 0.0719], ["O", 0.5822, 0.6626, 0.1148], ["O", 0.2986, 0.8961, 0.3399], ["O", 0.2522, 0.8527, 0.6738], ["O", 0.2411, 0.4092, 0.6666], ["Si", 0.0663, 0.0015, 0.9775], ["Si", 0.8889, 0.9974, 0.1639], ["O", 0.3127, 0.1988, 0.6807], ["Ta", 0.5707, 0.5765, 0.9779], ["O", 0.0102, 0.7034, 0.1847], ["Si", 0.9259, 0.8028, 0.7434], ["O", 0.2503, 0.5507, 0.9848], ["O", 0.3126, 0.3709, 0.1024], ["O", 0.9042, 0.5396, 0.5217], ["O", 0.5792, 0.039, 0.2447], ["Si", 0.5738, 0.0426, 0.8958], ["O", 0.9868, 0.4231, 0.3404], ["N", 0.8111, 0.4941, 0.7406], ["O", 0.5126, 0.1842, 0.4078], ["Si", 0.285, 0.0006, 0.2536], ["Si", 0.9559, 0.0482, 0.7619], ["O", 0.0463, 0.3546, 0.8939], ["O", 0.5212, 0.214, 0.6367], ["Si", 0.1499, 0.51, 0.6455], ["O", 0.5856, 0.9052, 0.8731], ["N", 0.023, 0.5225, 0.7211], ["O", 0.6874, 0.118, 0.8816], ["O", 0.9543, 0.0985, 0.2269], ["Si", 0.8284, 0.6869, 0.9507], ["Si", 0.0093, 0.5167, 0.4383], ["Ta", 0.8534, 0.7412, 0.2211], ["Si", 0.8977, 0.5702, 0.6535], ["Si", 0.189, 0.7476, 0.7323], ["Si", 0.2535, 0.2899, 0.5964], ["O", 0.7119, 0.2884, 0.7552], ["O", 0.7005, 0.2541, 0.5254], ["O", 0.4587, 0.8097, 0.7269], ["O", 0.3656, 0.0992, 0.2975], ["Si", 0.4379, 0.3006, 0.4034], ["O", 0.8737, 0.7056, 0.6612], ["N", 0.3639, 0.5537, 0.1818], ["Si", 0.061, 0.3826, 0.2311], ["O", 0.913, 0.2654, 0.4993], ["N", 0.9023, 0.1504, 0.8472], ["O", 0.4422, 0.3494, 0.2763], ["O", 0.6168, 0.563, 0.3046], ["O", 0.1712, 0.9225, 0.0057], ["Si", 0.5875, 0.6875, 0.2498], ["O", 0.816, 0.7448, 0.0726], ["O", 0.8904, 0.9323, 0.7199], ["O", 0.3779, 0.8957, 0.9224], ["O", 0.7596, 0.0225, 0.1275], ["Ta", 0.9693, 0.2486, 0.9918], ["O", 0.2363, 0.7254, 0.8583], ["O", 0.1252, 0.2552, 0.5713], ["Si", 0.6859, 0.4248, 0.7581], ["O", 0.6964, 0.7664, 0.2723], ["O", 0.9884, 0.1042, 0.6419], ["O", 0.6425, 0.2176, 0.1427], ["O", 0.4103, 0.0068, 0.6289], ["O", 0.11, 0.2601, 0.2722], ["O", 0.3192, 0.2934, 0.4737]]}, "structure_after_r2scan": {"lattice_angstrom": [[12.022, 0.224, 0.273], [0.224, 11.716, -0.067], [0.273, -0.067, 12.005]], "sites_fractional": [["N", 0.3118, 0.7479, 0.0747], ["O", 0.6151, 0.4603, 0.8634], ["O", 0.8278, 0.597, 0.2915], ["O", 0.0014, 0.3593, 0.1093], ["Si", 0.2996, 0.8867, 0.0368], ["Si", 0.3825, 0.868, 0.6402], ["Si", 0.733, 0.5031, 0.3101], ["Si", 0.4088, 0.8434, 0.3935], ["O", 0.1577, 0.0397, 0.2465], ["O", 0.1158, 0.4878, 0.5094], ["O", 0.0739, 0.1379, 0.0084], ["Si", 0.4895, 0.0636, 0.3357], ["O", 0.2057, 0.6297, 0.6591], ["O", 0.8404, 0.2316, 0.0934], ["Si", 0.7804, 0.2157, 0.8439], ["Si", 0.6374, 0.0835, 0.131], ["Si", 0.3196, 0.665, 0.9553], ["O", 0.0438, 0.6365, 0.3753], ["O", 0.7569, 0.4289, 0.4194], ["Si", 0.2585, 0.4886, 0.1121], ["O", 0.7412, 0.4155, 0.2024], ["Si", 0.7969, 0.2968, 0.4414], ["O", 0.9609, 0.9578, 0.0443], ["Si", 0.4333, 0.4211, 0.1669], ["O", 0.8801, 0.8961, 0.2504], ["O", 0.7035, 0.6445, 0.9286], ["Si", 0.0608, 0.1301, 0.2884], ["O", 0.8, 0.2372, 0.3175], ["O", 0.3385, 0.9614, 0.1392], ["O", 0.9148, 0.5805, 0.9483], ["O", 0.5604, 0.0659, 0.0257], ["O", 0.8658, 0.7843, 0.8687], ["O", 0.2151, 0.7059, 0.2661], ["Si", 0.0161, 0.1862, 0.5342], ["O", 0.0659, 0.9979, 0.8378], ["O", 0.3974, 0.8003, 0.521], ["N", 0.1388, 0.5014, 0.1949], ["O", 0.4752, 0.1, 0.8183], ["O", 0.8282, 0.3388, 0.9115], ["Si", 0.4796, 0.82, 0.8608], ["Si", 0.5879, 0.3121, 0.576], ["Si", 0.4312, 0.1268, 0.6931], ["O", 0.516, 0.3755, 0.4825], ["Ta", 0.9327, 0.4611, 0.8431], ["N", 0.4466, 0.7443, 0.2886], ["O", 0.6088, 0.4263, 0.649], ["O", 0.0609, 0.7754, 0.7585], ["N", 0.4628, 0.6763, 0.9124], ["Si", 0.3404, 0.6922, 0.2062], ["O", 0.4921, 0.9481, 0.4071], ["Si", 0.1014, 0.6393, 0.2505], ["Si", 0.7576, 0.2777, 0.1955], ["O", 0.0364, 0.1113, 0.4205], ["O", 0.5325, 0.4403, 0.0732], ["O", 0.5787, 0.6578, 0.1179], ["O", 0.2918, 0.9002, 0.3518], ["O", 0.2542, 0.8494, 0.6834], ["O", 0.2335, 0.405, 0.6606], ["Si", 0.0693, 0.0026, 0.973], ["Si", 0.8889, 0.9969, 0.158], ["O", 0.3123, 0.1964, 0.6778], ["Ta", 0.5731, 0.5717, 0.9801], ["O", 0.0031, 0.7015, 0.1833], ["Si", 0.9296, 0.8036, 0.7495], ["O", 0.2666, 0.5422, 0.986], ["O", 0.3238, 0.3637, 0.109], ["O", 0.9036, 0.5438, 0.52], ["O", 0.5733, 0.0265, 0.2339], ["Si", 0.5761, 0.0472, 0.8919], ["O", 0.9869, 0.4272, 0.3389], ["N", 0.8085, 0.4992, 0.7363], ["O", 0.5163, 0.1783, 0.4006], ["Si", 0.2839, 0.0001, 0.2595], ["Si", 0.9655, 0.0501, 0.7624], ["O", 0.0413, 0.3555, 0.8892], ["O", 0.5222, 0.2097, 0.6374], ["Si", 0.1458, 0.5101, 0.6385], ["O", 0.5851, 0.906, 0.8713], ["N", 0.0182, 0.5196, 0.7134], ["O", 0.6885, 0.1186, 0.8673], ["O", 0.9546, 0.0959, 0.2195], ["Si", 0.8247, 0.6891, 0.9519], ["Si", 0.0105, 0.5206, 0.4356], ["Ta", 0.8449, 0.7429, 0.2221], ["Si", 0.8967, 0.5733, 0.651], ["Si", 0.1913, 0.7428, 0.739], ["Si", 0.2524, 0.2839, 0.5917], ["O", 0.7272, 0.2884, 0.7461], ["O", 0.7003, 0.2487, 0.5225], ["O", 0.462, 0.8058, 0.7288], ["O", 0.3637, 0.0985, 0.2988], ["Si", 0.4434, 0.2994, 0.4042], ["O", 0.8825, 0.7121, 0.6621], ["N", 0.3635, 0.5512, 0.1831], ["Si", 0.0586, 0.3846, 0.2255], ["O", 0.9123, 0.2755, 0.5074], ["N", 0.9052, 0.1496, 0.8518], ["O", 0.4504, 0.3528, 0.2808], ["O", 0.612, 0.5704, 0.3152], ["O", 0.1762, 0.9288, 0.0065], ["Si", 0.5808, 0.6898, 0.25], ["O", 0.8136, 0.744, 0.0749], ["O", 0.9027, 0.9356, 0.7216], ["O", 0.3794, 0.8967, 0.9247], ["O", 0.7626, 0.0257, 0.1206], ["Ta", 0.9641, 0.254, 0.9918], ["O", 0.2444, 0.7151, 0.8579], ["O", 0.1291, 0.2484, 0.5605], ["Si", 0.6891, 0.4251, 0.7519], ["O", 0.6857, 0.771, 0.267], ["O", 0.9924, 0.1092, 0.6426], ["O", 0.6435, 0.2183, 0.1641], ["O", 0.4131, 0.0021, 0.6346], ["O", 0.1039, 0.2577, 0.2626], ["O", 0.3232, 0.2904, 0.4718]]}, "run_times": ["r²SCAN and HSE06 on the channel's crystal in our DFT code (8 atoms): 52 s on 16 vCPUs (AMD EPYC).", "melt, quench and vibrations of the glass with PET-MAD, 6 runs (115 atoms): 2,370 to 4,252 s each on 4 vCPUs (AMD EPYC).", "r²SCAN relaxation of the glass in our DFT code, 6 runs (115 atoms): 132 to 365 s each on 16 vCPUs (AMD EPYC, Intel Xeon).", "levels of the glass in our DFT code, once with HSE06 and twice with dielectric-dependent PBE0, 6 runs (115 atoms): 312 to 806 s each on 16 vCPUs (AMD EPYC, Intel Xeon).", "melt and quench of the insulator on the channel with PET-MAD, 10 runs (271 atoms): 1,083 to 1,576 s each on 16 vCPUs (AMD EPYC).", "r²SCAN relaxation of the stack in our DFT code, 10 runs (271 atoms): 432 to 842 s each on 16 vCPUs (AMD EPYC, Intel Xeon)."]}